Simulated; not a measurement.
{"formula": "ZnGaAsS", "space_group": "R3m", "property": "large polarons", "method": {"name": "r²SCAN, by Fröhlich's model and Feynman's solution of it, from the band masses, the Born charges and the vibrations at Γ", "program": "dft", "known_error": "In our tests on six simple semiconductors and halides, the electrons' coupling lay within 20% of the value that follows from measurements in five (listed by Devreese, arXiv:cond-mat/0004497) and was half of it in CuCl (whose measured phonon we took from memory), and holes, edges of d or f bands and compounds of Pb, Bi or Po weren't tested."}, "notes": ["Spin–orbit coupling is left out. Where an edge is made of the levels of As, other than s levels, it can change that carrier's mass severalfold, and the other values change with the mass.", "Masses are in electron masses, at the polar phonons' energy from each band edge, and α is the Fröhlich coupling. The model leaves out short-range forces, which can trap a carrier whatever its α.", "The remaining notes are on the crystal's structure and ground state.", "The gap in r²SCAN is typically 20 to 30% too narrow, by our tests."], "caution": "Some of these results are doubtful; see the notes after them.", "structure": {"cell": {"a": 3.922, "c": 19.163}, "sites": [["Zn", "3a", 0, 0, 0], ["Ga", "3a", 0, 0, 0.4974], ["As", "3a", 0, 0, 0.8732], ["S", "3a", 0, 0, 0.3748]], "relaxed_in": "r²SCAN", "starting_structure": "a calculated one, made by putting other elements into a structure from the Materials Project or the Crystallography Open Database and relaxing it with the learned potential PET-OMat"}, "values": {"electron_frohlich_coupling": 0.237, "electron_polaron_binding_meV": 9.0, "electron_polaron_mass_m_e": 0.14, "hole_frohlich_coupling": 0.428, "hole_polaron_binding_meV": 16, "hole_polaron_mass_m_e": 0.45, "mean_longitudinal_polar_phonon_meV": 38}, "ground_state": {"method": "r²SCAN", "program": "dft", "energy_above_hull_meV_per_atom": 40, "magnetic_order": "none"}, "notes_on_the_results": {"notes": ["ε∞ is 7.95 and ε₀ is 11.0, and 1/ε∞ − 1/ε₀, as a mean over directions, is 0.0346. The longitudinal polar modes that screen most lie between 32 and 43 meV.", "Electrons, at Γ: the conductivity mass is 0.13, and α uses ⟨√m⟩² = 0.13. Summed over the polar modes, α is 0.24, and with a mean phonon of 38 meV the length √(ħ/2mω) is 27.8 Å. The polaron is bound by 9.0 meV, and its mass is 0.14.", "Holes, at Γ: the conductivity mass is 0.41, and α uses ⟨√m⟩² = 0.41, over 2 bands. Summed over the polar modes, α is 0.43, and with a mean phonon of 38 meV the length √(ħ/2mω) is 15.5 Å. The polaron is bound by 16.5 meV, and its mass is 0.45. With the band's anisotropy, the coupling is taken to add to the polaron's mass as α = 0.49 would in a round band. By direction and band, the masses run from about 0.076 to 3.4 or more, so one mass stands for them only roughly.", "With so narrow a calculated gap, ε∞ and a light band's mass can be far off, and the polarons' values with them."]}, "run_times": {"this_property": ["r²SCAN DFPT Γ-point phonons, permittivity and Born charges with their ground state (4 atoms, 256 k-points, 864-point k-mesh for the density and further k-points of its own for the field's response): 91 s on 4 vCPUs (AMD EPYC).", "r²SCAN single point with band energies (4 atoms, 108 k-points, bands at 56 k-points): 7 s on 4 vCPUs (AMD EPYC).", "Together these used 6.5 vCPU-minutes."]}}